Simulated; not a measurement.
{"formula": "Y2Zn4GaAl3", "space_group": "P-4m2", "property": "plasma frequency and Fermi velocity", "method": {"name": "r²SCAN", "program": "The DFT code and BoltzTraP2 26.3.1", "known_error": "In our tests on 28 metals, its plasma frequencies missed the measured ones by 13% in the median and were mostly too high, most of all in the magnets Fe and FeSn, at 1.7 and 2.6 times the measured."}, "notes": ["BoltzTraP2 interpolated the bands from 276 irreducible k-points. The sums over the Fermi surface are at 300 K, without spin–orbit coupling. The plasma frequency is Drude's, unscreened. All electrons are taken to have one mean free path λ, which isn't calculated. Correlations that make electrons heavier are left out."], "values": {"plasma_frequency_eV": 4.51, "rms_fermi_velocity_1e5_m_per_s": 7.63, "resistivity_times_mean_free_path_1e-16_ohm_m2": 19.9, "lowest_plasma_frequency_eV": 3.34, "highest_plasma_frequency_eV": 5.0, "resistivity_times_mean_free_path_along_best_axis_1e-16_ohm_m2": 17.1, "resistivity_times_mean_free_path_along_worst_axis_1e-16_ohm_m2": 29.7}, "structure": {"cell": {"a": 4.102, "c": 10.803}, "sites": [["Y", "2g", 0, 0.5, 0.249], ["Zn", "1a", 0, 0, 0], ["Zn", "1b", 0.5, 0.5, 0], ["Zn", "2g", 0, 0.5, 0.6405], ["Ga", "1c", 0.5, 0.5, 0.5], ["Al", "1d", 0, 0, 0.5], ["Al", "2g", 0, 0.5, 0.8641]], "relaxed_in": "r²SCAN", "starting_structure": "a calculated one from the Alexandria database"}, "ground_state": {"method": "r²SCAN", "program": "dft", "energy_above_hull_meV_per_atom": 47, "magnetic_order": "none"}, "notes_on_the_results": {"notes": ["The plasma frequency is 5.00 eV in the ab plane and 3.34 along c, with a root mean square of 4.51. On their own k-mesh, these sums have 0.24 states per eV and atom at the Fermi level.", "The resistivity times λ is 17.1 × 10⁻¹⁶ Ω m² in the ab plane and 29.7 along c, with a harmonic mean of 19.9."]}, "run_times": {"this_property": ["r²SCAN single point with band energies (10 atoms, 256 k-points, bands at 50 k-points): 18 s on 4 vCPUs (AMD EPYC).", "r²SCAN single point with band energies, 4 runs (10 atoms, 256 k-points): from 9 s (bands at 276 k-points) to 16 s (bands at 320 k-points) on 16 vCPUs (AMD EPYC), summing to 51 s.", "BoltzTraP2, band interpolation and Boltzmann transport, 3 runs (10 atoms, 4 bands): from 8 s (50 irreducible k-points) to 11 s (276 irreducible k-points) on 4 vCPUs (AMD EPYC), summing to 27 s.", "Together these used 17 vCPU-minutes."]}}